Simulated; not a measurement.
{"material": "amorphous HfO₂ on monolayer MoTe₂", "family": "amorphous insulators on monolayer channels", "design": {"channel": "MoTe2", "host": "Hf", "guest": null, "share": 0.3, "nitrogen": 0}, "what": "one periodic stack of amorphous HfO₂ and monolayer MoTe₂, with two interfaces", "formula": "Hf45Mo12H8O94Te24", "method": "A stack is periodic, with one perfect trigonal prismatic sheet of 12 formula units between the two faces of a film of the insulator. The film was melted and quenched alone by the learned potential PET-MAD, with every mass set to 25 u, and four hydrogens on each face, which extra anions balance (two H₂O in an oxide). Restraints kept it within 21 Å, the anions apart, and each hydrogen on an anion near its face. That potential, with D3's dispersion, laid the sheet on the film and set the stack's height. Then r²SCAN+rVV10 relaxed its atoms for up to about eight steps at Γ, and r²SCAN at one other k-point lined up the sheet and the film's middle by the potentials at their atoms. The insulator's edges are medians over 6 cells of the glass alone, which PET-MAD quenched and r²SCAN relaxed. They are from PBE0 with 1/ε∞ of exact exchange, in one snapshot of PET-MAD's zero-point and 300 K vibrations. The sheet is cut from the 2H crystal, as r²SCAN+rVV10 relaxes that. Its edges are the free sheet's in HSE06, each moved as spin–orbit coupling moves r²SCAN's. The code is our DFT code, but for the crystal, the spin–orbit shifts and the glass's ε∞, which are VASP's.", "check_against_measurements": {"summary": "This method failed its check, against 20 barriers for holes by photoemission on MoS₂ and WS₂ of one or more layers. A change of insulator was 1.31 eV off (root mean square), where 0.5 was allowed and predicting no change gives 1.28. The values were 1.0 eV off, and the worst, one each of TiO₂ and ZnO, 2.5 eV. Three changes of channel on silica were 0.95 eV off, against 0.57. Six conduction edges by internal photoemission were from 0.4 eV too low to 1.4 eV too high. These figures are from before hydrogen was tethered to the anions in the melt. The channel's gap, which the barrier for electrons subtracts, is unchecked, as are the density, the permittivity and the bonds.", "properties": {}}, "caveats": ["The barriers rest on the dipoles of the film's faces, which the potential and the assumed amount of hydrogen set, and the standard errors leave that out. The potential feels no long-range field, and nothing keeps a film unpolarised. So a stack's barriers are for the film's middle, between faces whose own can differ by 2 eV. An insulator that is grown on a sheet may meet it quite differently, and its screening of the sheet's gap isn't included.", "A stack has a gap if r²SCAN gives it over 0.3 eV at its one k-point. The others are averaged in, and the mean is unsound if they are the majority.", "By our own rule, a cell is partly crystallised if its cations' strongest Bragg peak is over half a perfect crystal's. Glassy ones have 0.15 to 0.4 of it, and some lie between.", "The hybrid's gaps of these glasses can miss those of real films by about 2 eV either way. Silica's is 9.9 eV against a measured 8.9 (Afanas'ev and Stesmans, 2000).", "The quick quench leaves defects in some films, such as molecules of water, or silicon with under four anions."], "this_stack": {"electron_barrier_ev": 1.653, "hole_barrier_ev": 3.205, "r2scan_gap_at_one_k_point_ev": 1.525}, "mean_of_all_stacks": {"electron_barrier_ev": 1.716, "hole_barrier_ev": 3.143, "percent_with_a_gap": 100.0}, "partly_crystallised": false, "strongest_bragg_peak_of_the_cations": 0.233, "closest_pair_across_without_hydrogen": {"atoms": "Te–O", "angstrom": 3.12}, "hydrogens_on_no_anion": 0, "quench_ps": 13.8, "structure_from_learned_potential": {"lattice_angstrom": [[12.271, 0.0, 0.0], [-6.135, 10.627, 0.0], [0.0, 0.0, 25.515]], "sites_fractional": [["Mo", 0.1517, 0.6696, 0.0665], ["Te", 0.82, 0.3361, 0.9971], ["Te", 0.8197, 0.3365, 0.1372], ["Mo", 0.3188, 0.0048, 0.0655], ["Te", 0.9851, 0.6687, 0.9958], ["Te", 0.9867, 0.6706, 0.1372], ["Mo", 0.1532, 0.17, 0.0659], ["Te", 0.8191, 0.8364, 0.9965], ["Te", 0.8209, 0.8375, 0.1373], ["Mo", 0.32, 0.5031, 0.0661], ["Te", 0.9857, 0.1699, 0.9958], ["Te", 0.9869, 0.1699, 0.1367], ["Mo", 0.4859, 0.8374, 0.0659], ["Te", 0.1525, 0.503, 0.9961], ["Te", 0.154, 0.5042, 0.1369], ["Mo", 0.4851, 0.3365, 0.067], ["Te", 0.1519, 0.0025, 0.995], ["Te", 0.1533, 0.0038, 0.1364], ["Mo", 0.6527, 0.6716, 0.0676], ["Te", 0.32, 0.3359, 0.9952], ["Te", 0.3188, 0.3364, 0.1371], ["Mo", 0.8196, 0.0037, 0.0668], ["Te", 0.4868, 0.6706, 0.9959], ["Te", 0.4852, 0.6712, 0.1365], ["Mo", 0.6532, 0.1696, 0.0669], ["Te", 0.3172, 0.8355, 0.9962], ["Te", 0.3193, 0.8394, 0.1354], ["Mo", 0.8198, 0.5035, 0.0671], ["Te", 0.488, 0.1711, 0.996], ["Te", 0.4853, 0.1694, 0.1367], ["Mo", 0.9869, 0.8366, 0.0664], ["Te", 0.6514, 0.505, 0.9983], ["Te", 0.6526, 0.5034, 0.1372], ["Mo", 0.9867, 0.3366, 0.0669], ["Te", 0.6535, 0.0039, 0.996], ["Te", 0.6521, 0.0025, 0.1369], ["O", 0.5489, 0.782, 0.7352], ["O", 0.3555, 0.8316, 0.5561], ["Hf", 0.7259, 0.8387, 0.7644], ["Hf", 0.0685, 0.1223, 0.8093], ["O", 0.6238, 0.9829, 0.5577], ["Hf", 0.2136, 0.2621, 0.3899], ["O", 0.6513, 0.5401, 0.6961], ["O", 0.846, 0.2554, 0.7265], ["O", 0.541, 0.3354, 0.4737], ["O", 0.9725, 0.5449, 0.7033], ["Hf", 0.5485, 0.3305, 0.3922], ["Hf", 0.0878, 0.3049, 0.6113], ["Hf", 0.6713, 0.3339, 0.8455], ["O", 0.2167, 0.9584, 0.59], ["Hf", 0.4308, 0.4415, 0.3175], ["Hf", 0.0013, 0.9158, 0.7173], ["O", 0.1524, 0.6975, 0.8227], ["O", 0.7778, 0.848, 0.6063], ["O", 0.5652, 0.1277, 0.7625], ["O", 0.5347, 0.673, 0.6423], ["O", 0.2233, 0.9302, 0.4109], ["O", 0.0109, 0.956, 0.4371], ["O", 0.7402, 0.8901, 0.4055], ["O", 0.3126, 0.7834, 0.4522], ["O", 0.3285, 0.745, 0.2499], ["Hf", 0.6153, 0.6954, 0.3942], ["O", 0.029, 0.1932, 0.4097], ["Hf", 0.1466, 0.9763, 0.484], ["O", 0.4231, 0.8809, 0.3567], ["O", 0.5295, 0.1605, 0.395], ["O", 0.2758, 0.3804, 0.585], ["O", 0.8615, 0.0168, 0.5179], ["Hf", 0.3529, 0.9251, 0.6256], ["Hf", 0.7324, 0.2252, 0.417], ["Hf", 0.6238, 0.8615, 0.6168], ["O", 0.23, 0.2946, 0.7942], ["O", 0.953, 0.1834, 0.8309], ["O", 0.534, 0.3598, 0.3158], ["Hf", 0.3644, 0.2559, 0.8296], ["O", 0.4012, 0.5658, 0.2677], ["O", 0.4566, 0.8395, 0.6573], ["O", 0.0878, 0.2966, 0.5247], ["O", 0.2858, 0.5855, 0.6276], ["Hf", 0.0395, 0.7811, 0.5874], ["O", 0.5802, 0.8007, 0.3266], ["O", 0.1888, 0.111, 0.8563], ["O", 0.7542, 0.2533, 0.5876], ["O", 0.1122, 0.5458, 0.4609], ["O", 0.4818, 0.1972, 0.8587], ["O", 0.6843, 0.315, 0.6821], ["O", 0.3777, 0.0554, 0.4944], ["O", 0.495, 0.428, 0.8411], ["O", 0.6987, 0.9969, 0.7798], ["O", 0.5006, 0.7387, 0.4383], ["Hf", 0.849, 0.4485, 0.5683], ["Hf", 0.817, 0.4145, 0.7344], ["O", 0.1749, 0.7682, 0.6395], ["Hf", 0.9523, 0.9938, 0.5827], ["O", 0.1444, 0.108, 0.5358], ["Hf", 0.2316, 0.8122, 0.7645], ["Hf", 0.4239, 0.5687, 0.5731], ["O", 0.9988, 0.661, 0.3983], ["O", 0.2899, 0.9699, 0.8188], ["Hf", 0.2667, 0.2986, 0.7168], ["Hf", 0.8047, 0.1797, 0.803], ["O", 0.8416, 0.1653, 0.4582], ["Hf", 0.4814, 0.0346, 0.8346], ["O", 0.1572, 0.352, 0.6839], ["O", 0.221, 0.4027, 0.4375], ["O", 0.8603, 0.6292, 0.6089], ["O", 0.735, 0.3989, 0.4051], ["O", 0.5617, 0.976, 0.4481], ["Hf", 0.404, 0.9937, 0.4282], ["O", 0.5513, 0.7517, 0.5488], ["Hf", 0.5502, 0.9568, 0.7247], ["Hf", 0.7244, 0.6606, 0.6396], ["O", 0.241, 0.6366, 0.3646], ["Hf", 0.2691, 0.3065, 0.5097], ["O", 0.7536, 0.4569, 0.9005], ["O", 0.4204, 0.8827, 0.7835], ["O", 0.6032, 0.572, 0.5778], ["Hf", 0.4847, 0.8352, 0.5049], ["O", 0.4424, 0.1224, 0.6082], ["O", 0.6299, 0.6028, 0.3298], ["Hf", 0.9087, 0.5118, 0.4411], ["O", 0.1211, 0.1031, 0.734], ["O", 0.8907, 0.1497, 0.602], ["O", 0.1261, 0.8003, 0.5094], ["O", 0.6661, 0.6124, 0.4446], ["O", 0.3504, 0.2282, 0.6679], ["O", 0.1571, 0.7936, 0.3046], ["O", 0.096, 0.1405, 0.6263], ["O", 0.9177, 0.3664, 0.404], ["O", 0.8359, 0.3624, 0.8092], ["Hf", 0.1727, 0.7609, 0.3767], ["O", 0.2444, 0.6667, 0.72], ["Hf", 0.3949, 0.6458, 0.6962], ["O", 0.0486, 0.6047, 0.5732], ["O", 0.6739, 0.165, 0.8569], ["Hf", 0.6284, 0.5046, 0.5096], ["Hf", 0.195, 0.6867, 0.5204], ["O", 0.2449, 0.1747, 0.4477], ["Hf", 0.4933, 0.182, 0.6957], ["O", 0.4347, 0.4775, 0.5061], ["Hf", 0.0265, 0.34, 0.4585], ["O", 0.4733, 0.9248, 0.8929], ["O", 0.9176, 0.9477, 0.7854], ["O", 0.5808, 0.0837, 0.6649], ["O", 0.7173, 0.1135, 0.3585], ["O", 0.3578, 0.9835, 0.7011], ["Hf", 0.7797, 0.1418, 0.5343], ["O", 0.2534, 0.301, 0.3152], ["O", 0.6918, 0.4398, 0.7815], ["O", 0.8058, 0.7991, 0.705], ["O", 0.0874, 0.8339, 0.7425], ["O", 0.8264, 0.544, 0.5028], ["Hf", 0.5677, 0.5071, 0.7674], ["O", 0.6589, 0.6769, 0.7982], ["Hf", 0.2628, 0.1364, 0.6021], ["Hf", 0.898, 0.0221, 0.4417], ["O", 0.6585, 0.3875, 0.5633], ["Hf", 0.3937, 0.7087, 0.3144], ["O", 0.9063, 0.3793, 0.5077], ["O", 0.405, 0.4941, 0.7282], ["O", 0.6575, 0.1918, 0.4931], ["O", 0.4106, 0.3765, 0.3934], ["O", 0.0036, 0.8925, 0.6393], ["O", 0.3811, 0.2534, 0.5488], ["Hf", 0.6067, 0.9394, 0.3754], ["O", 0.4319, 0.2748, 0.7568], ["Hf", 0.3124, 0.5998, 0.4311], ["O", 0.9865, 0.878, 0.5383], ["Hf", 0.1174, 0.5838, 0.6555], ["O", 0.4179, 0.5802, 0.3676], ["O", 0.9953, 0.4043, 0.6229], ["O", 0.7172, 0.9946, 0.6743], ["Hf", 0.5264, 0.214, 0.5358], ["Hf", 0.7691, 0.1805, 0.6567], ["O", 0.3268, 0.6221, 0.514], ["H", 0.4117, 0.5782, 0.2302], ["H", 0.6886, 0.5744, 0.3227], ["H", 0.2793, 0.6822, 0.2241], ["H", 0.2117, 0.7961, 0.2766], ["H", 0.2341, 0.9949, 0.8356], ["H", 0.7831, 0.5445, 0.894], ["H", 0.4186, 0.8359, 0.8881], ["H", 0.1077, 0.6073, 0.8233]]}, "structure_after_r2scan": {"lattice_angstrom": [[12.271, 0.0, 0.0], [-6.135, 10.627, 0.0], [0.0, 0.0, 25.515]], "sites_fractional": [["Mo", 0.139, 0.6859, 0.0715], ["Te", 0.8094, 0.3522, 0.0028], ["Te", 0.8075, 0.353, 0.1424], ["Mo", 0.3071, 0.0236, 0.0705], ["Te", 0.9728, 0.6858, 0.0008], ["Te", 0.9741, 0.6869, 0.1424], ["Mo", 0.1395, 0.1856, 0.0716], ["Te", 0.8082, 0.8549, 0.0015], ["Te", 0.8087, 0.854, 0.1422], ["Mo", 0.308, 0.5211, 0.071], ["Te", 0.9737, 0.1869, 0.0012], ["Te", 0.9747, 0.186, 0.1431], ["Mo", 0.4749, 0.8557, 0.0709], ["Te", 0.1402, 0.5195, 0.001], ["Te", 0.1428, 0.5216, 0.1422], ["Mo", 0.4756, 0.3542, 0.0714], ["Te", 0.1395, 0.0205, 0.0], ["Te", 0.1413, 0.0206, 0.1421], ["Mo", 0.6413, 0.6878, 0.0718], ["Te", 0.3075, 0.3528, 0.001], ["Te", 0.3081, 0.3537, 0.1414], ["Mo", 0.8076, 0.0213, 0.0722], ["Te", 0.475, 0.6885, 0.0006], ["Te", 0.475, 0.6889, 0.1406], ["Mo", 0.6404, 0.1854, 0.0721], ["Te", 0.3052, 0.8535, 0.0012], ["Te", 0.307, 0.8576, 0.1401], ["Mo", 0.8071, 0.5203, 0.072], ["Te", 0.4766, 0.1885, 0.0004], ["Te", 0.4738, 0.1873, 0.1421], ["Mo", 0.9755, 0.8538, 0.0715], ["Te", 0.641, 0.5223, 0.0018], ["Te", 0.6405, 0.5207, 0.1425], ["Mo", 0.9762, 0.3531, 0.0727], ["Te", 0.6424, 0.0213, 0.0007], ["Te", 0.6399, 0.0195, 0.1428], ["O", 0.5518, 0.7777, 0.7331], ["O", 0.3585, 0.8265, 0.555], ["Hf", 0.729, 0.8347, 0.7625], ["Hf", 0.0708, 0.1182, 0.8073], ["O", 0.6282, 0.9796, 0.556], ["Hf", 0.216, 0.2539, 0.3879], ["O", 0.6544, 0.5357, 0.6943], ["O", 0.8459, 0.2496, 0.7254], ["O", 0.5456, 0.3314, 0.4729], ["O", 0.9731, 0.5374, 0.7007], ["Hf", 0.5561, 0.332, 0.3915], ["Hf", 0.0918, 0.3006, 0.6092], ["Hf", 0.675, 0.33, 0.8455], ["O", 0.2201, 0.9542, 0.5887], ["Hf", 0.4336, 0.4353, 0.3159], ["Hf", 0.0036, 0.9122, 0.7156], ["O", 0.1535, 0.6928, 0.8187], ["O", 0.7808, 0.8448, 0.6042], ["O", 0.5663, 0.1223, 0.7608], ["O", 0.5395, 0.6693, 0.6408], ["O", 0.2284, 0.9278, 0.4116], ["O", 0.0135, 0.953, 0.4364], ["O", 0.7426, 0.8851, 0.4041], ["O", 0.3163, 0.7795, 0.4516], ["O", 0.329, 0.7398, 0.2504], ["Hf", 0.6187, 0.691, 0.3918], ["O", 0.0327, 0.1886, 0.4082], ["Hf", 0.1496, 0.9711, 0.4824], ["O", 0.4244, 0.8784, 0.3576], ["O", 0.5334, 0.1605, 0.3939], ["O", 0.2794, 0.3755, 0.5827], ["O", 0.8654, 0.0122, 0.5159], ["Hf", 0.3551, 0.9196, 0.6242], ["Hf", 0.7364, 0.2211, 0.4156], ["Hf", 0.6265, 0.8577, 0.6155], ["O", 0.231, 0.2893, 0.7919], ["O", 0.9557, 0.1796, 0.8291], ["O", 0.5414, 0.3591, 0.3152], ["Hf", 0.3657, 0.2503, 0.8279], ["O", 0.3983, 0.5575, 0.2678], ["O", 0.4603, 0.8352, 0.6556], ["O", 0.0904, 0.2904, 0.5229], ["O", 0.2901, 0.5811, 0.6255], ["Hf", 0.0425, 0.7768, 0.5861], ["O", 0.5808, 0.7961, 0.3249], ["O", 0.1897, 0.1045, 0.8535], ["O", 0.7564, 0.2492, 0.5864], ["O", 0.1184, 0.5406, 0.4602], ["O", 0.486, 0.1951, 0.8559], ["O", 0.686, 0.3104, 0.6814], ["O", 0.3861, 0.052, 0.4943], ["O", 0.4911, 0.4244, 0.8381], ["O", 0.7013, 0.9933, 0.7783], ["O", 0.5052, 0.7345, 0.4375], ["Hf", 0.8541, 0.4455, 0.5675], ["Hf", 0.8183, 0.4093, 0.7339], ["O", 0.1779, 0.7636, 0.6383], ["Hf", 0.9553, 0.9888, 0.5809], ["O", 0.1507, 0.1044, 0.5343], ["Hf", 0.236, 0.8099, 0.7625], ["Hf", 0.4283, 0.5648, 0.5711], ["O", 0.0078, 0.658, 0.3991], ["O", 0.2937, 0.9683, 0.8156], ["Hf", 0.2691, 0.2939, 0.7151], ["Hf", 0.8072, 0.1755, 0.8023], ["O", 0.8456, 0.1615, 0.4569], ["Hf", 0.484, 0.0298, 0.8343], ["O", 0.1614, 0.3497, 0.6817], ["O", 0.2251, 0.3961, 0.4356], ["O", 0.8629, 0.6253, 0.6072], ["O", 0.7412, 0.3966, 0.4046], ["O", 0.5668, 0.9737, 0.4469], ["Hf", 0.4102, 0.9938, 0.427], ["O", 0.5536, 0.7482, 0.5477], ["Hf", 0.553, 0.9529, 0.7238], ["Hf", 0.7265, 0.6565, 0.6383], ["O", 0.2465, 0.6314, 0.3647], ["Hf", 0.2748, 0.3022, 0.5077], ["O", 0.7431, 0.4501, 0.9018], ["O", 0.424, 0.8786, 0.7826], ["O", 0.6068, 0.5684, 0.5756], ["Hf", 0.4882, 0.8322, 0.5035], ["O", 0.4458, 0.1174, 0.6069], ["O", 0.6328, 0.6015, 0.3263], ["Hf", 0.9136, 0.5077, 0.4405], ["O", 0.1222, 0.0993, 0.7311], ["O", 0.8938, 0.1453, 0.6007], ["O", 0.1304, 0.7957, 0.5086], ["O", 0.6646, 0.5985, 0.4397], ["O", 0.3534, 0.2238, 0.6661], ["O", 0.1645, 0.7923, 0.3063], ["O", 0.0993, 0.1366, 0.6238], ["O", 0.922, 0.3619, 0.4032], ["O", 0.838, 0.3579, 0.8084], ["Hf", 0.1818, 0.758, 0.3778], ["O", 0.2485, 0.663, 0.7178], ["Hf", 0.3984, 0.6412, 0.6946], ["O", 0.0529, 0.6009, 0.5722], ["O", 0.6755, 0.1587, 0.8557], ["Hf", 0.6341, 0.5006, 0.508], ["Hf", 0.1986, 0.6815, 0.5191], ["O", 0.2498, 0.1688, 0.4461], ["Hf", 0.4963, 0.1779, 0.6948], ["O", 0.4385, 0.4739, 0.504], ["Hf", 0.0317, 0.3356, 0.4567], ["O", 0.4668, 0.9214, 0.8939], ["O", 0.9198, 0.9435, 0.7829], ["O", 0.5843, 0.0795, 0.6636], ["O", 0.7195, 0.108, 0.3576], ["O", 0.3613, 0.9773, 0.6997], ["Hf", 0.7842, 0.1386, 0.5331], ["O", 0.257, 0.2942, 0.3138], ["O", 0.6914, 0.4327, 0.7808], ["O", 0.8072, 0.7947, 0.7026], ["O", 0.0915, 0.8319, 0.74], ["O", 0.8317, 0.5423, 0.5019], ["Hf", 0.5695, 0.5023, 0.7663], ["O", 0.6637, 0.6729, 0.7956], ["Hf", 0.2675, 0.1324, 0.6003], ["Hf", 0.9, 0.0181, 0.4399], ["O", 0.6635, 0.3853, 0.562], ["Hf", 0.3951, 0.7012, 0.3129], ["O", 0.9111, 0.3773, 0.5063], ["O", 0.4085, 0.4895, 0.726], ["O", 0.6635, 0.1897, 0.4918], ["O", 0.4123, 0.3704, 0.3919], ["O", 0.0064, 0.8881, 0.6375], ["O", 0.3874, 0.2505, 0.5475], ["Hf", 0.6079, 0.9338, 0.3739], ["O", 0.4334, 0.2698, 0.7549], ["Hf", 0.3179, 0.5932, 0.4304], ["O", 0.9902, 0.8738, 0.5366], ["Hf", 0.1208, 0.5789, 0.6543], ["O", 0.4237, 0.5754, 0.3668], ["O", 0.9986, 0.3999, 0.62], ["O", 0.7208, 0.9905, 0.6731], ["Hf", 0.5327, 0.2111, 0.5355], ["Hf", 0.7719, 0.1757, 0.6555], ["O", 0.3312, 0.6177, 0.5127], ["H", 0.3964, 0.5642, 0.23], ["H", 0.6919, 0.5737, 0.319], ["H", 0.276, 0.685, 0.223], ["H", 0.2194, 0.8025, 0.2772], ["H", 0.2357, 0.9891, 0.8335], ["H", 0.7585, 0.5351, 0.9012], ["H", 0.4113, 0.8318, 0.8939], ["H", 0.1156, 0.606, 0.8282]]}, "definitions": "The barrier for holes is the channel's valence edge less the insulator's, and that for electrons is the insulator's conduction edge less the channel's. By our own rule, the glass's valence edge passes over one filled level for every 20 anions, which in oxides usually puts it 0.2 to 0.7 eV under the highest, and with nitrogen can put it further. Its conduction edge passes over up to as many empty levels that are spread over fewer than ten atoms.", "run_times": ["r²SCAN and HSE06 on the channel in our DFT code, 2 runs (3 to 12 atoms): 17 to 235 s each on 16 vCPUs (AMD EPYC, Intel Xeon).", "melt, quench and vibrations of the glass with PET-MAD, 6 runs (99 atoms): 858 to 1,550 s each on 4 vCPUs (AMD EPYC, Intel Xeon).", "r²SCAN relaxation of the glass in our DFT code, 6 runs (99 atoms): 121 to 575 s each on 16 vCPUs (AMD EPYC, Intel Xeon).", "levels of the glass in our DFT code, once with HSE06 and twice with dielectric-dependent PBE0, 6 runs (99 atoms): 457 to 883 s each on 16 vCPUs (AMD EPYC, Intel Xeon).", "melt and quench of the film with PET-MAD, 16 runs (147 atoms): 1,958 to 2,576 s each on 4 vCPUs (AMD EPYC).", "relaxation of the sheet on the film with PET-MAD and D3, 16 runs (183 atoms): 486 to 861 s each on 4 vCPUs (AMD EPYC).", "r²SCAN+rVV10 relaxation of the stack in our DFT code, 16 runs (183 atoms): 149 to 481 s each on 16 vCPUs (AMD EPYC, Intel Xeon)."]}